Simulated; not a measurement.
{"formula": "CaSb2F12", "space_group": "P-1", "property": "Seebeck coefficient against doping and temperature", "of": {"carriers": "electrons"}, "method": {"name": "Boltzmann equation at a constant relaxation time, on r²SCAN's bands with spin–orbit coupling and without rVV10", "program": "The DFT code and BoltzTraP2 26.3.1", "known_error": "In our only tests with gaps over 1 eV in r²SCAN, on three oxides and TiCoSb, whose gaps reach 2.2 eV, it fell short of all 14 measured coefficients, typically by a third. Our checks add no k-points between the lines that a note describes, so a value can occasionally be off by several times what they show, above all where many bands cross near an edge, as in a supercell."}, "notes": ["Each mass is that of one parabolic band with as many electrons and the same conductivity or Seebeck coefficient.", "The values without an axis are for grains of all orientations side by side. In so low a symmetry the axes are the conductivity's principal ones, which are found anew at each doping and temperature.", "While one sign of carrier conducts, the coefficient depends on how the relaxation time changes with energy, and not on its length. The second set of values has scattering in proportion to the density of states, which in doped crystals missed measurements by more, nearly always falling short, and sometimes had the wrong sign.", "The highest power factor is sought among the dopings of 10¹⁷ to 10²¹ per cm³ that give the coefficient the carriers' own sign, and leave the Fermi level within 0.5 eV of the gap.", "Doping only moves the Fermi level in the static crystal's bands, which is crude at 10²¹ per cm³. Phonon drag and polarons are left out, and whether the crystal can be so doped or so heated isn't calculated.", "The remaining notes are on the crystal's structure and ground state.", "The gap of a halide in r²SCAN+rVV10 is typically 25 to 35% too narrow, by our tests."], "structure": {"cell": {"a": 5.076, "b": 5.645, "c": 8.608, "alpha": 105.23, "beta": 90.65, "gamma": 115.41}, "sites": [["Ca", "1a", 0, 0, 0], ["Sb", "2i", 0.2349, 0.4784, 0.7255], ["F", "2i", 0.1685, 0.741, 0.2862], ["F", "2i", 0.1938, 0.7225, 0.629], ["F", "2i", 0.2155, 0.7169, 0.9308], ["F", "2i", 0.2929, 0.2723, 0.8587], ["F", "2i", 0.2928, 0.2584, 0.5413], ["F", "2i", 0.3472, 0.2907, 0.216]], "relaxed_in": "r²SCAN+rVV10", "starting_structure": "a guess, made by putting other elements into another crystal's structure, and relaxing or resizing it with learned potentials"}, "values": {"net_doping_per_cm3": [1e+18, 1e+19, 1e+20, 1e+21], "seebeck_coefficient_microvolt_per_K": {"300 K": [-476, -281, -111, -27], "600 K": [-567, -370, -183, -51], "900 K": [-620, -422, -230, -72]}, "seebeck_coefficient_with_scattering_by_density_of_states_microvolt_per_K": {"300 K": [-428, -235, -76, -7], "600 K": [-515, -319, -136, -13], "900 K": [-565, -367, -177, -23]}, "seebeck_coefficient_by_axis_microvolt_per_K": {"best conducting": {"300 K": [-476, -281, -112, -28], "600 K": [-567, -370, -183, -49], "900 K": [-619, -421, -229, -78]}, "second": {"300 K": [-475, -280, -111, -28], "600 K": [-567, -370, -183, -51], "900 K": [-620, -422, -230, -74]}, "third": {"300 K": [-476, -281, -112, -27], "600 K": [-567, -370, -184, -52], "900 K": [-621, -423, -231, -65]}}, "conductivity_over_relaxation_time_1e18_per_ohm_m_s": {"300 K": [0.031, 0.31, 3.0, 23], "600 K": [0.029, 0.29, 2.8, 22], "900 K": [0.027, 0.27, 2.6, 20]}, "conductivity_over_relaxation_time_by_axis_1e18_per_ohm_m_s": {"best conducting": {"300 K": [0.032, 0.32, 3.1, 24], "600 K": [0.03, 0.3, 2.9, 22], "900 K": [0.028, 0.28, 2.7, 21]}, "second": {"300 K": [0.031, 0.31, 3.0, 23], "600 K": [0.029, 0.29, 2.8, 22], "900 K": [0.027, 0.27, 2.6, 20]}, "third": {"300 K": [0.031, 0.3, 2.9, 22], "600 K": [0.029, 0.29, 2.8, 21], "900 K": [0.027, 0.27, 2.6, 20]}}, "fermi_level_above_the_conduction_band_bottom_eV": {"300 K": [-0.08, -0.01, 0.08, 0.36], "600 K": [-0.21, -0.09, 0.05, 0.35], "900 K": [-0.37, -0.19, 0.01, 0.33]}, "conductivity_mass_in_electron_masses": {"300 K": [0.9, 0.91, 0.94, 1.2], "600 K": [0.96, 0.96, 0.99, 1.3], "900 K": [1.0, 1.0, 1.1, 1.4]}, "seebeck_mass_in_electron_masses": {"300 K": [0.87, 0.87, 0.88, 0.91], "600 K": [0.88, 0.89, 0.89, 0.86], "900 K": [0.89, 0.89, 0.89, 0.83]}, "highest_power_factor_over_relaxation_time_1e10_W_per_m_K2_s": {"300 K": 3.8, "600 K": 10, "900 K": 16}, "doping_at_that_power_factor_per_cm3": {"300 K": 7e+19, "600 K": 2e+20, "900 K": 3e+20}, "seebeck_coefficient_at_that_power_factor_microvolt_per_K": {"300 K": -135, "600 K": -142, "900 K": -155}, "gap_of_these_bands_eV": 5.98}, "ground_state": {"method": "r²SCAN+rVV10", "program": "dft", "energy_above_hull_meV_per_atom": 0, "magnetic_order": "none"}, "notes_on_the_results": {"notes": ["The bands have a gap of 5.98 eV, against a gap of 5.97 eV without spin–orbit coupling.", "Within 0.3 eV of their bottom, the conduction bands have minima at Γ (one valley).", "The sums count the calculated bands' states within 1.2 eV of the band edges, with BoltzTraP2's limit on the Fermi function's argument (fd._FD_XMAX) set to 60. For the second set, our script finds the mean squared velocity at each energy in bins of 0.005 meV, on up to eight randomly shifted k-meshes.", "BoltzTraP2 interpolated the bands from 626 k-points that symmetry leaves distinct, and misses further points near the edges by about 1 meV. The crystal's lattice planes lie up to 8.2 Å apart, so each k-point near a band edge was put on a line of 12 across the zone, at right angles to those planes. As a check, the sums were repeated with lines of half as many, and with a Fourier series that is smoother from one line to the next, each time with other random shifts. That changes the given tables of Seebeck coefficients and conductivities by 2% or less, with a coefficient's size taken as at least 86 μV/K and at most 500."]}, "run_times": {"this_property": ["r²SCAN single point (15 atoms, 48 k-points): 8 s on 4 vCPUs (AMD EPYC).", "r²SCAN single point (15 atoms, 210 k-points): 10 s on 16 vCPUs (AMD EPYC).", "r²SCAN single point with band energies, 2 runs (15 atoms, 48 k-points): 8 s (bands at 44 k-points) and 14 s (bands at 190 k-points) on 16 vCPUs (AMD EPYC).", "r²SCAN+SOC single point with band energies, 2 runs (15 atoms, 48 k-points): 16 s (bands at 93 k-points) and 42 s (bands at 106 k-points) on 16 vCPUs.", "r²SCAN+SOC single point with band energies, 2 runs (15 atoms, 48 k-points): 70 s (bands at 237 k-points) and 2.2 min (bands at 236 k-points) on 16 vCPUs (Intel Xeon).", "BoltzTraP2, band interpolation and Boltzmann transport, 3 runs (15 atoms, 20 bands): from 34 s (314 irreducible k-points) to 42 s (626 irreducible k-points) on 4 vCPUs (AMD EPYC), summing to 1.9 min.", "BoltzTraP2, band interpolation and search for valleys (15 atoms, 20 bands, 159 irreducible k-points): 2 s on 4 vCPUs (AMD EPYC).", "Together these used 86 vCPU-minutes."]}}